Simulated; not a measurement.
{"formula": "K3CaHAs2O8", "space_group": "C2/m", "property": "band gap", "method": {"name": "HSE06, without phonons or spin–orbit coupling, but for the values that name the coupling", "program": "dft", "known_error": "In our tests on crystals other than halides to which it gave 4 to 6 eV, HSE06 missed 14 measured band gaps by 0.4 eV on average, nearly always too narrow, and 28 edges of absorption by as much, either way."}, "structure": {"cell": {"a": 10.191, "b": 5.899, "c": 7.564, "beta": 94.18}, "sites": [["K", "2a", 0, 0, 0], ["K", "4i", 0.335, 0, 0.3178], ["Ca", "2c", 0, 0, 0.5], ["H", "2b", 0, 0.5, 0], ["As", "4i", 0.3342, 0, 0.7558], ["O", "4i", 0.1695, 0, 0.7281], ["O", "4i", 0.3813, 0, 0.9781], ["O", "8j", 0.1025, 0.2668, 0.3347]], "relaxed_in": "r²SCAN", "starting_structure": "a calculated one from the Open Quantum Materials Database"}, "values": {"band_gap_eV": 5.97, "gap_type": "direct", "valence_top_at": "Γ", "conduction_bottom_at": "Γ", "least_direct_gap_eV": 5.97, "band_gap_with_spin_orbit_eV": 5.97}, "ground_state": {"method": "r²SCAN", "program": "dft", "energy_above_hull_meV_per_atom": 0, "band_gap_eV": 4.82, "magnetic_order": "none"}, "notes_on_the_results": {"notes": ["Spin–orbit coupling doesn't change the gap in r²SCAN on this structure, and so is taken not to change HSE06's."]}, "run_times": {"this_property": ["HSE06 single point with band energies (15 atoms, 30 k-points, bands at 5 k-points): 13 s on 16 vCPUs (AMD EPYC).", "r²SCAN+SOC single point with band energies (15 atoms, 48 k-points, with a search for the band edges over many further k-points): 8 s on 16 vCPUs (AMD EPYC).", "Together these used 5.6 vCPU-minutes.", "Of these, the runs added for a study of the band edges with spin–orbit coupling (methods run: r²SCAN+SOC) used 2.1 vCPU-minutes.", "A calculation may also rest on runs that weren't added for it."]}}